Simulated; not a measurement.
{"property": "capture of carriers at a defect's level", "host": "Hf₀.₅Zr₀.₅O₂ in hafnia's polar orthorhombic form, with Hf and Zr in alternate (001) planes", "formula": "HfZrO4", "space_group": "Pc", "defect": "C on a site of O next to W on a site of Hf", "symbol": "C_O–W_Hf", "level": "(-1/-2)", "lies_on": "site 3 of O's 4 kinds (2 Hf and 2 Zr at a mean 2.19 Å in the crystal)", "method": "Every value is calculated by DFT, and not measured, in our plane-wave PAW DFT code. Each is under its method's name: the screened hybrid HSE06; DD-r²SCAN, which is r²SCAN with a share of 1/ε∞ = 0.205 of unscreened exact exchange; the middle-range hybrid HISS; or plain r²SCAN, whose gap is too narrow. The cell has 144 sites, on r²SCAN's lattice, with one mean-value k-point and smooth cutoffs centred on 510 eV (HSE06 and HISS) and 540 eV (DD-r²SCAN and r²SCAN). Each charge's start came from a search of many sites, shapes and spins in r²SCAN and HSE06, on an earlier build. HSE06 relaxed those starts. To find two states that a downhill path joins, one charge's structure is then given the other charge and relaxed. Each method relaxed both states at those spins, and followed each along the line through the minima, with closed shells kept unpolarised. Lower electronic states were searched for at both minima's structures, and not at the other points. The points take a looser SCF tolerance than the default, which moved a test's energy by under 0.2 meV. Where the carrier leaves its orbital on the defect, the difference of the two curves is extended as a straight line. Levels have Kumagai and Oba's correction (Phys. Rev. B 89, 195205), and count from that method's own band edges. The ions beyond the cell are added, as a second vibration that a point charge displaces, to the relaxation energies, Huang–Rhys factors, light, barriers and cross-sections. Cross-sections follow Alkauskas, Yan and Van de Walle (Phys. Rev. B 90, 075202), on each method's anharmonic curves. All take HSE06's electron–phonon coupling with the bands within 26 meV of the edge, uncorrected for the cell's charge, and a point charge's Sommerfeld factor at HSE06's harmonic mean mass. That analysis is by our own code. There is no spin–orbit coupling, dispersion term, vibrational entropy or narrowing of the gap by vibrations.", "lab_check": {"result": "This kind missed most of the marks that were set before it was compared with measurements. Only its levels passed. The figures are HSE06's, mostly for Si, Ge and GaN, and no gate oxide or silicon nitride was checked.", "levels": "Passed in HSE06 and DD-r²SCAN, and missed in the other two. 55 of 57 were found, and missed by 0.13 eV on average (10% of the gap), and by up to 0.67. DD-r²SCAN's missed by 0.13, HISS's by 0.18 and r²SCAN's by 0.28. Differences within a host missed by 0.14 eV, which is 90% of their mean size, though those over 0.2 eV had the right sign in 93% of pairs. The only three in oxides (Ga₂O₃ and ZnO) were all about 0.4 eV too shallow (34 to 71% of their depth). HSE06's gaps of GaN and AlN are 8% too narrow, and the other hybrids' 5 to 16% too wide. Oxides' gaps may be further off.", "relaxation_energies": "Missed. 20 were too large by 0.17 eV on average (53% of the measured mean), as an offset and not a factor, and the other hybrids' were larger still. In GaN about 0.07 eV of that comes from how the measured ones are defined. Changes within a host were good to 28%, and those over 0.1 eV had the right sign in 96% of pairs. Ten phonon energies were 37% too low, largely as they leave out the ions beyond the cell.", "light": "Missed. All 16 energies were too low, by 0.45 eV on average (17%; DD-r²SCAN's missed by 12% and HISS's by 11%) and by up to 1.3 in ZnO, though changes over 0.2 eV within a host all had the right sign. Ten widths in GaN were within 11% on average, but their order was unreliable.", "cross_sections": "Missed badly. 30 of 44 got a value. The 16 that release under three times their relaxation energy were off by a median factor of 10, and by up to 10⁵. The other 14 were off by a median factor of about 6,000, and by up to 10¹⁰ or more, nearly all too low, as were all 7 at attractive centres.", "barriers": "Missed. The cross-sections' own had a value for only 11, which missed by 0.02 eV on average, or as much as their size. Of the 16 classical barriers on the curves, 8 were under 0.1 eV, and the rest were 0.12 to 2.3 eV. So a high barrier or a small cross-section here doesn't show that the real capture is slow."}, "known_error": "A random sample, of 69 levels of 25 defects, was repeated in HSE06 in a cell about twice as large, at one k-point. In gaps over 2 eV the levels moved by 0.3% of the gap on average, the relaxation energies by 1.5% of their mean and the barriers by 5% of theirs. In narrower gaps those were 1.3%, 7% and 27%, the last mostly in a few cases. Cross-sections typically moved under twofold, but at worst by over 10⁵ (in Ge). By the later, fuller set of those repeats, about one in nine distances between the minima, and one in seven Huang–Rhys factors, moved by 10% or more. Searching 26 crossings in all coordinates changed their barriers by about 20% of their mean, and lowered 5 by over 0.1 eV. In a small cell, VASP's HSE06 repeated 172 sums of the two relaxation energies to 0.3% of their mean in the wider gaps, and to 0.5% in the narrower. In one more it ended in another electronic state, and was 55% higher. A barrier that rests on an extended curve is rough. Searching 61 defects again, with three times the random moves, found a lower state at 7 of their 183 stable charges (4%).", "definitions": "Q is the mass-weighted distance along the straight line from the higher charge's minimum (x = 0) to the lower's (x = 1). A charge's relaxation energy is its energy at the other's structure above its own minimum. Its phonon energy is from the cell's curvature along Q about that minimum, and its Huang–Rhys factor counts the phonons in its relaxation. A barrier on the curves is the least classical energy at which the two states meet, with the carrier at its band's edge. Tunnelling or a crossing off the line can make a real activation energy far lower, and a repulsive centre's field adds to it. Marcus's is (released − λ)²/4λ, for the mean relaxation energy λ, where the two are within twofold. A capture is inverted if it releases more than the final charge's relaxation energy. Light's energies are vertical ones, between the level and that band's edge. They're given where they lie in the gap and both charges keep the carrier on the defect, and don't show that it glows. A width is at half height, for a Gaussian. It takes one vibration along the line for all those in the cell, and so is narrower than they would give wherever soft and stiff ones both take part. A cross-section is for direct capture by many phonons alone, into one final structure, and is the coefficient over √(3kT/m), with the density-of-states mass. It leaves out capture through excited or hydrogen-like states, other vibrations, Auger capture and light, so a real one can be far larger. The carrier is taken to be in its band, though many oxides trap holes by themselves. A host's atom between the sites, with an empty site beside it, has sometimes just swung aside by about 1 Å, with its bonds whole. A small v is a vacancy.", "notes_with_values_in_HSE06_unless_they_name_another_method": ["In this host HSE06 traps a hole with no defect, about 0.35 eV from its band's edge. So a defect binds one only by as much as its level is deeper than that.", "Some of these results are doubtful; see the notes after them."], "band_gap_eV": {"HSE06": 5.62, "DD-r²SCAN": 6.33, "HISS": 6.49, "r²SCAN": 4.47}, "level_above_valence_band_eV": {"HSE06": 4.76, "DD-r²SCAN": 5.22, "HISS": 5.53, "r²SCAN": 3.94}, "distance_between_the_minima_u½Å": {"HSE06": 3.25, "DD-r²SCAN": 3.25, "HISS": 3.07, "r²SCAN": 3.27}, "longest_move_of_an_atom_Å": {"HSE06": 0.22, "DD-r²SCAN": 0.22, "HISS": 0.21, "r²SCAN": 0.23}, "part_of_each_relaxation_energy_from_ions_beyond_the_cell_eV": 0.29, "states": [{"charge": -1, "net_spin_μB": 1, "structure_in_HSE06": "One C lies on a 4-fold site of O, with 1 W at 1.86 Å, 2 Zr at 2.18 to 2.27 Å, 1 Hf at 2.30 Å and 5 O at 2.53 to 2.80 Å. One W lies on a 7-fold site of Hf, with 1 C at 1.86 Å and 5 O at 2.04 to 2.17 Å. Those two atoms are 1.86 Å apart.", "relaxation_energy_eV": {"HSE06": 1.11, "DD-r²SCAN": 1.14, "HISS": 1.16, "r²SCAN": 1.02}, "phonon_energy_meV": {"HSE06": 26, "DD-r²SCAN": 26, "HISS": 28, "r²SCAN": 24}, "Huang_Rhys_factor": {"HSE06": 35.0, "DD-r²SCAN": 36.0, "HISS": 34.0, "r²SCAN": 34.0}}, {"charge": -2, "net_spin_μB": 0, "structure_in_HSE06": "One C lies on a 4-fold site of O, with 1 W at 1.86 Å, 2 Zr at 2.19 to 2.25 Å, 1 Hf at 2.25 Å and 4 O at 2.57 to 2.76 Å. One W lies 0.39 Å from a 7-fold site of Hf, with 1 C at 1.86 Å and 5 O at 2.09 to 2.21 Å. Those two atoms are 1.86 Å apart.", "relaxation_energy_eV": {"HSE06": 0.98, "DD-r²SCAN": 1.01, "HISS": 1.02, "r²SCAN": 0.86}, "phonon_energy_meV": {"HSE06": 26, "DD-r²SCAN": 27, "HISS": 28, "r²SCAN": 25}, "Huang_Rhys_factor": {"HSE06": 30.0, "DD-r²SCAN": 31.0, "HISS": 30.0, "r²SCAN": 27.0}}], "electron_capture": {"reaction": "C_O–W_Hf(-1) + e⁻ → C_O–W_Hf(-2)", "centre": "repulsive", "energy_released_eV": {"HSE06": 0.86, "DD-r²SCAN": 1.11, "HISS": 0.96, "r²SCAN": 0.53}, "barrier_on_the_curves_eV": {"HSE06": 0.0, "DD-r²SCAN": 0.0, "HISS": 0.0, "r²SCAN": 0.04}, "Marcus's_barrier_eV": {"HSE06": 0.01, "DD-r²SCAN": 0.0, "HISS": 0.0, "r²SCAN": 0.04}, "emitted_light_eV": {"DD-r²SCAN": 0.1}, "absorbed_light_that_frees_the_carrier_eV": {"HSE06": 1.96, "DD-r²SCAN": 2.25, "HISS": 2.12, "r²SCAN": 1.55}, "direct_multiphonon_cross_section_at_300_K_cm²": {"HSE06": 4.8e-17, "DD-r²SCAN": 5.4e-17, "HISS": 4.8e-17, "r²SCAN": 1.4e-17}, "its_range_among_the_hybrids_in_decades": 0.1, "in_HSE06": {"coupling_eV_per_u½Å": 0.011, "coupling_taken_at": "C_O–W_Hf(-2)", "Sommerfeld_factor_at_300_K": 0.015, "coefficient_at_300_K_cm³_per_s": 4.1e-10, "cross_section_cm²": {"150 K": 1.6e-17, "450 K": 7e-17}, "its_activation_energy_near_300_K_eV": 0.03}}, "hole_capture": {"reaction": "C_O–W_Hf(-2) + h⁺ → C_O–W_Hf(-1)", "centre": "attractive", "energy_released_eV": {"HSE06": 4.76, "DD-r²SCAN": 5.22, "HISS": 5.53, "r²SCAN": 3.94}, "barrier_on_the_curves_eV": {"HSE06": "over 2.5", "DD-r²SCAN": "over 2.5", "HISS": "over 2.5", "r²SCAN": "over 2.5"}, "Marcus's_barrier_eV": {"HSE06": "over 2.5", "DD-r²SCAN": "over 2.5", "HISS": "over 2.5", "r²SCAN": 2.39}, "emitted_light_eV": {"HSE06": 3.66, "DD-r²SCAN": 4.08, "HISS": 4.37, "r²SCAN": 2.92}, "its_width_at_0_K_eV": {"HSE06": 0.5, "DD-r²SCAN": 0.5, "HISS": 0.52, "r²SCAN": 0.48}, "absorbed_light_that_frees_the_carrier_eV": {"DD-r²SCAN": 6.23}, "doubts_on_the_cross_section": "In HSE06 the capture releases over three times its relaxation energy, where one vibration gives far too little, and other routes usually take over. An attractive centre often captures much faster through its hydrogen-like states.", "direct_multiphonon_cross_section_at_300_K_cm²": {"HSE06": "under 1e-24", "DD-r²SCAN": "under 1e-24", "HISS": "under 1e-24", "r²SCAN": "under 1e-24"}, "in_HSE06": {"coupling_eV_per_u½Å": 0.0012, "coupling_taken_at": "C_O–W_Hf(-1)", "Sommerfeld_factor_at_300_K": 18.0}}, "agreement_between_methods": {"the_level_lies": {"in the gap's upper half": "HSE06, DD-r²SCAN, HISS and r²SCAN"}, "the_lower_barrier_on_the_curves_is": {"the electron's": "HSE06, DD-r²SCAN, HISS and r²SCAN"}, "the_electron's_capture_is": {"not inverted": "HSE06, HISS and r²SCAN", "inverted": "DD-r²SCAN"}, "the_hole's_capture_is": {"inverted": "HSE06, DD-r²SCAN, HISS and r²SCAN"}, "range_of_λ_among_the_hybrids_as_percent_of_its_mean": 5}, "atoms_in_HSE06": {"orbital_that_takes_the_carrier": "By Löwdin's projections at x = 0.5 and one k-point, which can make like atoms differ, it has 65% on W1 (mostly d) and 8% on Zr3 (mostly d), and 2% on the half of the atoms that is furthest from the defect.", "bonds_and_near_distances_that_change_most_Å_from_-1_to_-2": ["O2–Zr5 3.046 → 2.773", "O7–W1 2.793 → 2.994", "O4–W1 2.110 → 2.211", "Zr4–O5 2.216 → 2.115", "Zr3–O8 2.131 → 2.206", "Zr3–O9 2.103 → 2.175"], "columns": "atom | place at x = 0, in Å from the defect's middle | move to x = 1, in Å | moments at x = 0 and 1, in μB | Bader charges likewise", "nearest_atoms": ["C1 | 0.36 -0.63 -0.58 | 0.05 0.01 -0.01 | -0.03 0.00 | -1.63 -1.70", "W1 | -0.36 0.63 0.58 | 0.15 0.01 0.05 | 0.80 0.00 | 2.44 2.09", "O1 | -1.45 2.17 -0.19 | 0.04 0.03 0.08 | 0.03 0.00 | -1.34 -1.35", "O2 | 1.13 1.81 -0.22 | -0.06 0.12 -0.17 | 0.04 0.00 | -1.33 -1.34", "O3 | -0.02 1.64 2.38 | -0.09 -0.04 0.15 | 0.01 0.00 | -1.34 -1.34", "O4 | -1.88 -0.33 1.69 | -0.02 0.01 0.01 | 0.03 0.00 | -1.36 -1.36", "O5 | 0.72 -0.70 1.92 | -0.07 -0.14 0.04 | 0.03 0.00 | -1.34 -1.34", "Zr1 | -0.96 -1.69 -1.97 | 0.01 0.02 0.02 | 0.00 0.00 | 2.65 2.65", "Zr2 | 1.67 0.63 -1.95 | 0.00 -0.01 -0.03 | 0.00 0.00 | 2.66 2.65", "Hf1 | 2.05 -1.69 0.55 | -0.01 0.03 -0.01 | 0.00 0.00 | 2.70 2.67", "O6 | 0.67 -0.71 -3.27 | -0.01 0.00 -0.02 | 0.00 0.00 | -1.39 -1.39", "O7 | -2.42 -0.56 -0.87 | -0.03 -0.04 -0.04 | 0.02 0.00 | -1.33 -1.32", "Zr3 | 1.75 0.67 3.13 | -0.07 -0.02 -0.09 | 0.01 0.00 | 2.73 2.62", "Zr4 | -0.91 -1.69 3.06 | -0.03 -0.01 0.01 | 0.01 0.00 | 2.74 2.73", "Zr5 | -0.89 3.29 -1.96 | 0.03 -0.06 0.06 | 0.01 0.00 | 2.74 2.73", "O8 | 1.14 1.67 4.91 | 0.01 -0.01 0.01 | 0.00 0.00 | -1.38 -1.38", "O9 | 3.09 -0.36 4.38 | 0.00 0.01 -0.02 | 0.00 0.00 | -1.39 -1.39"]}, "curves_in_HSE06": {"columns": "x | Q in u½Å | the cell's energy in eV above its own minimum, of C_O–W_Hf(-1) | of C_O–W_Hf(-2). Brackets mark a point that the curve leaves out, as one charge's electrons are changing their state there or before it, and a dash one that wasn't obtained.", "points": ["-1.65 | -5.37 | 2.607 | –", "-1.23 | -4.00 | 1.411 | (2.884)", "-0.83 | -2.68 | 0.613 | 1.985", "-0.41 | -1.34 | 0.148 | 1.266", "0.00 | 0.00 | 0.000 | 0.693", "0.25 | 0.81 | 0.052 | 0.413", "0.50 | 1.62 | 0.205 | 0.195", "0.75 | 2.43 | 0.460 | 0.052", "1.00 | 3.25 | 0.819 | 0.000", "1.42 | 4.60 | 1.672 | 0.164", "1.79 | 5.80 | 2.715 | 0.622", "2.16 | 7.00 | 4.054 | 1.417", "2.53 | 8.22 | 5.742 | 2.615"]}, "host_crystal": {"primitive_cell_Å": ["0.0000 5.0511 0.0000", "-0.0077 0.0000 5.0781", "5.2654 0.0000 -0.0080"], "supercell_matrix": [[-2, 1, -1], [1, -2, -1], [-1, -2, 1]], "nearest_image_Å": 12.5, "means_over_directions_in_r²SCAN": {"optical_permittivity": 4.88, "static_permittivity": 23.6, "mean_longitudinal_optical_phonon_meV": 83}, "masses_of_one_band_and_valley_in_HSE06": {"electron": {"density_of_states": 1.8, "harmonic_mean": 1.8}, "hole": {"density_of_states": 2.5, "harmonic_mean": 1.7}}}, "notes_on_the_results": {"notes_with_values_in_HSE06_unless_they_name_another_method": ["This C_O–W_Hf(-1) lies 0.08 eV above the lowest that was found at that charge, which lies on site 1 of O's 4 kinds (1 Hf and 2 Zr at a mean 2.11 Å in the crystal). The level between the two charges' lowest states, which needs a change of site, is at 4.84 eV from the valence band's edge.", "At the other charge's structure C_O–W_Hf(-2) has a lower electronic state than the one whose values are given: by 0.11 eV in DD-r²SCAN (net spin 2 μB) and 0.11 eV in HISS (net spin 2 μB)."]}, "run_times": ["HSE06 relaxation and search for lower electronic states in our DFT code, 4 runs (144 atoms): 35 to 63 s each on one H100.", "HSE06 in our DFT code: both charges' relaxations, the points of both curves, and the searches for lower electronic states (144 atoms): 309 s on one H100.", "HSE06 relaxation of the perfect supercell, and band edges in the primitive cell, in our DFT code (144 atoms): 24 s on one H200.", "HSE06 electron–phonon couplings with the band edges in our DFT code (144 atoms): 151 s on one H100.", "DD-r²SCAN in our DFT code: both charges' relaxations, the points of both curves, and the searches for lower electronic states (144 atoms): 387 s on one H100.", "DD-r²SCAN relaxation of the perfect supercell, and band edges in the primitive cell, in our DFT code (144 atoms): 24 s on one H200.", "HISS in our DFT code: both charges' relaxations, the points of both curves, and the searches for lower electronic states (144 atoms): 372 s on one H100.", "HISS relaxation of the perfect supercell, and band edges in the primitive cell, in our DFT code (144 atoms): 34 s on one H200.", "r²SCAN in our DFT code: both charges' relaxations, the points of both curves, and the searches for lower electronic states (144 atoms): 2,447 s on 32 vCPUs (Intel Xeon Platinum 8488C).", "r²SCAN relaxation of the perfect supercell, and band edges in the primitive cell, in our DFT code (144 atoms): 17 s on 32 vCPUs (AMD EPYC)."]}